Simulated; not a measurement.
{"title": "Co-reactant's ligand exchange, on hydroxylated anatase TiO₂(001), with 4.7 terminal OH per nm²: first Ti(C₅Me₅)(OMe)₃ binds at O–H and loses OMe as MeOH; and in this step H₂O replaces the grafted group's OMe with OH, releasing MeOH", "sort": "co-reactant's ligand exchange", "process": "Steps of this sort occur in a co-reactant's half-cycle of atomic layer deposition. These molecules and this surface are one of many combinations that were calculated for comparison, and need not be a working process.", "equation": "O–Ti(C₅Me₅)(OMe)₂* + H₂O → O–Ti(C₅Me₅)(OH)(OMe)* + MeOH", "notation": "A star marks what is bound to the surface. The atoms before a grafted atom count the surface's hydrogens that its ligands have taken, and it may be bonded to more. C₅Me₅ is pentamethylcyclopentadienyl and OMe is methoxo.", "surface": "hydroxylated anatase TiO₂(001), with 4.7 terminal OH per nm², carrying the product of O–H* + Ti(C₅Me₅)(OMe)₃ → O–Ti(C₅Me₅)(OMe)₂* + MeOH. Its Ti atom is bonded to one O of the face's own", "molecules": ["Ti(C₅Me₅)(OMe)₃, trimethoxo(pentamethylcyclopentadienyl)titanium", "H₂O, water", "MeOH, methanol"], "series": [{"series": "on several surfaces: first Ti(C₅Me₅)(OMe)₃ binds at X–H and loses OMe as MeOH; and in this step H₂O replaces the grafted group's OMe with OH, releasing MeOH", "what_changes": "the surface", "here": "hydroxylated anatase TiO₂(001), with 4.7 terminal OH per nm²"}, {"series": "on hydroxylated anatase TiO₂(001), with 4.7 terminal OH per nm²: first a precursor of Ti binds at O–H and loses OMe as MeOH; and in this step H₂O replaces the grafted group's OMe with OH, releasing MeOH", "what_changes": "the rest of the precursor", "here": "Ti(C₅Me₅)(OMe)₃"}], "method": {"slab": "The slab was cut from the bulk crystal, with 4 trilayers, of which the lowest 2 are held. Split water has opened every third row of its Ti–O–Ti bridges, at places that were sought with the learned potential PET-MAD and ranked in r²SCAN+rVV10. Its back has the same ending, which is held too. The cell has r²SCAN+rVV10's own lattice constants. The spacing of the opened rows is this cell's, and the slab leaves out the real clean face's reconstruction. One OH in six gives no hydrogen bond. For this record DFT relaxed all but the 63 held atoms of the slab's 161 (Ti₃₇C₁₂H₃₂O₈₀), in a periodic cell of 11.33 by 11.33 Å at 90° (1.28 nm²) that is 30 Å high.", "dft": "Plane-wave PAW DFT in our DFT code, with a cutoff of 540 eV (around which the plane waves fade out), a 2×2 mesh of k-points shifted from Γ by 0.5 and 0.5 of a step, Gaussian smearing of 0.01 eV and a dipole correction. Each gas is one molecule in a box, at the same cutoff. Structures were converged on r²SCAN+rVV10's own forces, to 0.03 eV/Å unless a doubt says otherwise, by our optimiser, in which a learned potential only chooses the next point. Each energy is then a single point with a search for lower electronic states, magnetic ones included. The values in HSE06-D3(BJ), rev-vdW-DF2, RPBE and ωB97M-V are such single points on r²SCAN+rVV10's structures, and not those methods' own minima or saddles. RPBE has no dispersion term, so can put a state that dispersion binds, as it does a large adsorbed molecule, far too high.", "search": "Paths were searched with the potential PET-MAD (PET-MAD-S 1.6, learned from r²SCAN without spin), with D3(BJ) added. From 5 choices of reacting atoms it relaxed 215 poses with the bonds half made, tried to climb from 32 of them to saddles, and drove the bonds from 20 other starts, and found 39 paths, repeats included. The choices were of these sorts: at the grafted Ti, with the molecule's hydrogen going straight to the OMe; at the grafted Ti, with the molecule's proton passed on by an OH bonded to one Ti. A second learned potential made 166 further searches for saddles and relaxed 200 poses of the adsorbed gas. The path that is given began as the second potential's proposal. 10 of the lowest paths were then tried in DFT. The record gives one that runs downhill from the gas if there is one, and otherwise the lowest, preferring those without side reactions. Each saddle has a negative curvature in DFT, and was followed down on both sides. A lower path, or another reaction altogether, may exist. Any barrier between the gas and the path's start wasn't searched for in DFT.", "zero_point_terms": "They are harmonic, from the vibrations of 9 atoms at and around the reacting bonds, with all the others held. Each is for r²SCAN+rVV10's own states, and needn't suit a method whose value is between others.", "warnings": "The optimiser's points go through the program's interface for dynamics, which can warn of a trajectory's energy whenever the search jumps to an unrelated structure. A real change of electronic state at a given structure shows against its single point, and is then listed as a doubt."}, "known_errors": ["This sort of step missed our check against measurements. Against 4 measured apparent activation energies, of silanes with silica's OH and of water with Al–CH₃, with zero-point terms added, r²SCAN+rVV10 was off by 0.27 eV on average (31% of their mean size), and too low in 2. On the same structures the error was 0.26 eV (30%) in HSE06-D3(BJ), 0.28 eV (33%) in rev-vdW-DF2, 0.48 eV (56%) in RPBE. Of 5 differences over 0.3 eV between those cases, r²SCAN+rVV10 had the right sign in 3, and was off by 0.45 eV (55%) on average. One reference was measured in supercritical CO₂, and one is our slope through two measured rates. No barrier of a metal precursor, or on a nitride, was checked. As a rough test of energies, one molecule's ligand exchanges in r²SCAN+rVV10 released this share of a whole cycle's measured heat, which includes the film's condensation: 72% for Al₂O₃.", "In 97 random steps of this kind, searched with one potential, a second search with twice the tries found a path more than 0.1 eV lower, or one with no barrier, in 16, where barriers averaged 0.9 eV. Three slower ones hadn't ended, and neither search can find a mechanism that wasn't among its routes.", "On our structures, mostly of non-metals, VASP's single points repeated 133 of r²SCAN+rVV10's barriers to 0.008 eV on average (1% of their mean size), and 159 reaction energies to 0.012 eV (1%). A finer k-mesh moved such values by under 0.01 eV on average (under 1%), and by 0.17 eV at most.", "Energies are electronic ones, extrapolated to no smearing, with no zero-point, thermal or entropy terms and no spin–orbit coupling. They hold for this slab and coverage, and the slab's size wasn't varied for this case."], "reacting_bonds": {"site_and_mechanism": "at the grafted Ti, with the molecule's hydrogen going straight to the OMe", "bonds_to_form": ["H163–O158", "Ti126–O162"], "bonds_to_break": ["O162–H163"], "bonds_free_to_break_or_stay": ["Ti126–O158"]}, "outcome": "One saddle was found on the path. The path's largest rise is from the path's start to the products apart.", "values": [{"quantity": "barrier", "definition": "The energy of the saddle less that of the path's start.", "eV": {"r²SCAN+rVV10": 0.87, "HSE06-D3(BJ)": 0.96, "rev-vdW-DF2": 0.88, "RPBE": 0.81, "ωB97M-V": 0.8}, "agreement": "The slab's 4 methods with dispersion span 0.16 eV, or 18% of r²SCAN+rVV10's value.", "zero_point_term_to_add_eV": {"r²SCAN+rVV10": 0.01}}, {"quantity": "saddle's energy from the gas", "definition": "The energy of the saddle less that of the reactants apart. It's negative where the saddle lies below the gas's level.", "eV": {"r²SCAN+rVV10": -0.03, "HSE06-D3(BJ)": 0.15, "rev-vdW-DF2": 0.15, "RPBE": 0.69, "ωB97M-V": -0.05}, "agreement": "The slab's 4 methods with dispersion disagree on the sign, and span 0.20 eV.", "zero_point_term_to_add_eV": {"r²SCAN+rVV10": 0.12}}, {"quantity": "reverse barrier", "definition": "The energy of the saddle less that of the path's end.", "eV": {"r²SCAN+rVV10": 0.25, "HSE06-D3(BJ)": 0.19, "rev-vdW-DF2": 0.21, "RPBE": -0.04, "ωB97M-V": 0.2}, "agreement": "The slab's 4 methods with dispersion span 0.06 eV, or 24% of r²SCAN+rVV10's value. RPBE, without dispersion, has the opposite sign to r²SCAN+rVV10.", "zero_point_term_to_add_eV": {"r²SCAN+rVV10": -0.03}}, {"quantity": "largest rise", "definition": "Each method's own largest rise from one state to a later one, between the reactants and the products, among the states that it calculated. In r²SCAN+rVV10 it's from the path's start to the products apart.", "eV": {"r²SCAN+rVV10": 0.91, "HSE06-D3(BJ)": 0.96, "rev-vdW-DF2": 0.88, "RPBE": 0.84, "ωB97M-V": 0.81}, "agreement": "The slab's 4 methods with dispersion span 0.15 eV, or 16% of r²SCAN+rVV10's value.", "zero_point_term_to_add_eV": {"r²SCAN+rVV10": -0.05}}, {"quantity": "adsorption energy", "definition": "The energy of the path's start less that of the reactants apart. It's negative where the gas binds, before it reacts. Only places near the reacting sites were searched.", "eV": {"r²SCAN+rVV10": -0.9, "HSE06-D3(BJ)": -0.81, "rev-vdW-DF2": -0.73, "RPBE": -0.12, "ωB97M-V": -0.86}, "agreement": "The slab's 4 methods with dispersion agree on the sign, and span 0.17 eV, or 19% of r²SCAN+rVV10's value. RPBE, without dispersion, has the same sign as r²SCAN+rVV10.", "zero_point_term_to_add_eV": {"r²SCAN+rVV10": 0.11}}, {"quantity": "reaction energy", "definition": "The energy of the products apart less that of the reactants apart. It's negative where the step releases energy. The surface after was relaxed from this path's end, and may not be in its lowest form.", "eV": {"r²SCAN+rVV10": 0.01, "HSE06-D3(BJ)": 0.04, "rev-vdW-DF2": 0.08, "RPBE": -0.01, "ωB97M-V": -0.05}, "agreement": "The slab's 4 methods with dispersion disagree on the sign, and span 0.13 eV.", "zero_point_term_to_add_eV": {"r²SCAN+rVV10": 0.06}}, {"quantity": "reaction energy before anything leaves", "definition": "The energy of the path's end less that of the reactants apart.", "eV": {"r²SCAN+rVV10": -0.28, "HSE06-D3(BJ)": -0.04, "rev-vdW-DF2": -0.06, "RPBE": 0.72, "ωB97M-V": -0.25}, "agreement": "The slab's 4 methods with dispersion agree on the sign, and span 0.24 eV, or 86% of r²SCAN+rVV10's value. RPBE, without dispersion, has the opposite sign to r²SCAN+rVV10.", "zero_point_term_to_add_eV": {"r²SCAN+rVV10": 0.15}}, {"quantity": "desorption energy of what leaves", "definition": "The energy of the products apart less that of the path's end. It includes the surface's relaxation afterwards, and no barrier to it was searched for.", "eV": {"r²SCAN+rVV10": 0.29, "HSE06-D3(BJ)": 0.08, "rev-vdW-DF2": 0.15, "RPBE": -0.74, "ωB97M-V": 0.21}, "agreement": "The slab's 4 methods with dispersion agree on the sign, and span 0.21 eV, or 72% of r²SCAN+rVV10's value. RPBE, without dispersion, has the opposite sign to r²SCAN+rVV10.", "zero_point_term_to_add_eV": {"r²SCAN+rVV10": -0.09}}], "notes": ["A separate search over sites and conformers found no product of this equation alone that lies more than 0.05 eV below this path's.", "No rate is given, since the barrier or the vibrations that were calculated don't support one."], "states": {"about": "All of these are r²SCAN+rVV10's, unless a key names another method. An atom's number is its place in the cell, and a bonded neighbour is any atom within about 1.3 times the sum of the covalent radii, which at a saddle can be a mere contact. Energies count from the surface before the step, with any arriving gas far away. An imaginary wavenumber is from DFT's curvature along a direction that the optimiser's model gave, so its size is a lower limit. Stiff vibrations are the harmonic ones above 1300 cm⁻¹, of the atoms around the reacting bonds alone. A slab's gap and edges are those of the whole thin slab at its k-points, surface states and underside included, so they aren't the material's own. Those points omit Γ, so they can overstate even the slab's gap, and serve only to compare states. Where a molecule has no bound empty level, its LUMO is a state of its box. The dipole is the whole cell's, and is positive where its positive end is on top.", "in_order": [{"state": "the surface before the step", "is": "a minimum", "lengths_Å": {"Ti126–O158": 1.79}, "stiff_vibrations_per_cm": [1467, 1476, 1481, 2987, 3050, 3071], "bonded_neighbours_Å": {"Ti126": "O158 1.79, O153 1.85, O119 1.92, C133 2.36, C129 2.37, C135 2.38, C128 2.38, C131 2.38", "O158": "C157 1.40, Ti126 1.79"}, "bader_charges_e": {"Ti126": 2.12, "O158": -1.15}, "gap_eV": {"r²SCAN+rVV10": 1.39, "HSE06-D3(BJ)": 2.26}, "band_edges_from_the_vacuum_eV": {"r²SCAN+rVV10": {"highest_filled": -5.25, "lowest_empty": -3.85}, "HSE06-D3(BJ)": {"highest_filled": -5.75, "lowest_empty": -3.49}}, "dipole_e_Å": 0.75}, {"state": "the arriving gas", "is": "a molecule of H₂O", "lengths_Å": {"O162–H163": 0.96}, "stiff_vibrations_per_cm": [1642, 3811, 3913], "bonded_neighbours_Å": {"O162": "H163 0.96, H164 0.96", "H163": "O162 0.96"}, "bader_charges_e": {"O162": -1.13, "H163": 0.57}, "homo_lumo_gap_eV": {"r²SCAN+rVV10": 7.22, "HSE06-D3(BJ)": 7.97}}, {"state": "the path's start", "is": "a minimum", "energy_eV": -0.9, "lengths_Å": {"H163–O158": 1.58, "Ti126–O162": 3.94, "O162–H163": 1.01, "Ti126–O158": 1.88}, "bonded_neighbours_Å": {"Ti126": "O153 1.79, O119 1.88, O158 1.88, C133 2.36, C135 2.36, C131 2.37, C129 2.38, C128 2.39", "O158": "C157 1.42, Ti126 1.88", "O162": "H164 0.96, H163 1.01, Ti101 2.14", "H163": "O162 1.01"}, "bader_charges_e": {"Ti126": 2.12, "O158": -1.17, "O162": -1.22, "H163": 0.66, "sum over the atoms from the gas": 0.04}, "gap_eV": {"r²SCAN+rVV10": 1.74, "HSE06-D3(BJ)": 2.62}, "dipole_e_Å": 1.0, "other_bonds_since_the_reactants": "Ti101–O162 formed"}, {"state": "the saddle", "is": "a saddle", "energy_eV": -0.03, "lengths_Å": {"H163–O158": 0.99, "Ti126–O162": 2.83, "O162–H163": 1.77, "Ti126–O158": 2.09}, "angles_deg": {"O162–H163–O158": 130, "Ti126–O158–H163": 102, "H163–O162–Ti126": 60, "O158–Ti126–O162": 59}, "imaginary_wavenumber_per_cm": 59, "stiff_vibrations_per_cm": [1475, 1481, 1499, 3050, 3139, 3154, 3368, 3781], "bonded_neighbours_Å": {"Ti126": "O119 1.79, O153 1.81, O158 2.09, C133 2.34, C131 2.38, C135 2.40, C129 2.42, C128 2.43", "O158": "H163 0.99, C157 1.44, Ti126 2.09", "O162": "H164 0.96, Ti101 1.94", "H163": "O158 0.99"}, "bader_charges_e": {"Ti126": 2.12, "O158": -1.21, "O162": -1.2, "H163": 0.64}, "gap_eV": {"r²SCAN+rVV10": 1.78, "HSE06-D3(BJ)": 2.66}, "dipole_e_Å": 1.1, "other_bonds_since_the_reactants": "Ti101–O162 formed"}, {"state": "the path's end", "is": "a minimum", "energy_eV": -0.28, "lengths_Å": {"H163–O158": 0.98, "Ti126–O162": 2.16, "O162–H163": 2.43, "Ti126–O158": 2.22}, "bonded_neighbours_Å": {"Ti126": "O119 1.83, O153 1.84, O162 2.16, O158 2.22, C133 2.35, C131 2.38, C135 2.42, C129 2.43, C128 2.45", "O158": "H163 0.98, C157 1.45, Ti126 2.22", "O162": "H164 0.97, Ti101 1.99, Ti126 2.16", "H163": "O158 0.98"}, "bader_charges_e": {"Ti126": 2.13, "O158": -1.18, "O162": -1.21, "H163": 0.62}, "gap_eV": {"r²SCAN+rVV10": 1.59, "HSE06-D3(BJ)": 2.46}, "dipole_e_Å": 0.99, "other_bonds_since_the_reactants": "Ti101–O162 formed"}, {"state": "the surface after the step", "is": "a minimum", "lengths_Å": {"Ti126–O162": 2.0}, "stiff_vibrations_per_cm": [3790], "bonded_neighbours_Å": {"Ti126": "O153 1.78, O119 1.83, O162 2.00, C131 2.32, C133 2.37, C129 2.38, C128 2.41, C135 2.42", "O162": "H164 0.96, Ti126 2.00, Ti101 2.05"}, "bader_charges_e": {"Ti126": 2.12, "O162": -1.23}, "gap_eV": {"r²SCAN+rVV10": 1.94, "HSE06-D3(BJ)": 2.82}, "band_edges_from_the_vacuum_eV": {"r²SCAN+rVV10": {"highest_filled": -5.37, "lowest_empty": -3.43}, "HSE06-D3(BJ)": {"highest_filled": -5.86, "lowest_empty": -3.04}}, "dipole_e_Å": 1.05, "other_bonds_since_the_reactants": "Ti101–O162 formed"}, {"state": "the leaving gas", "is": "a molecule of CH₄O", "lengths_Å": {"H163–O158": 0.96}, "stiff_vibrations_per_cm": [1376, 1475, 1495, 1509, 2989, 3036, 3113, 3831], "bonded_neighbours_Å": {"O158": "H163 0.96, C157 1.42", "H163": "O158 0.96"}, "bader_charges_e": {"O158": -1.11, "H163": 0.56}, "homo_lumo_gap_eV": {"r²SCAN+rVV10": 6.43, "HSE06-D3(BJ)": 7.07}}]}, "structures": {"about": "Positions in Å of the reacting groups and the atoms that hold them, with the vacuum along +z. The slab is periodic in its plane, so two bonded atoms may be printed a cell apart. The minima and saddles are r²SCAN+rVV10's.", "the path's start": "Ti101 7.58 9.45 15.48; Ti126 8.40 5.61 18.90; C157 10.58 7.56 19.09; O158 9.29 7.24 18.58; H159 11.31 6.82 18.75; H160 10.57 7.57 20.19; H161 10.88 8.54 18.73; O162 8.12 9.31 17.55; H163 8.59 8.50 17.93; H164 8.47 10.12 17.91", "the saddle": "Ti101 7.58 9.51 15.54; Ti126 8.10 6.72 18.99; C157 11.05 7.87 19.10; O158 9.65 8.12 18.88; H159 11.38 7.02 18.52; H160 11.17 7.68 20.16; H161 11.61 8.77 18.82; O162 7.83 9.07 17.41; H163 9.42 8.62 18.07; H164 7.73 9.89 17.91", "the path's end": "Ti101 7.60 9.48 15.50; Ti126 8.23 7.21 18.69; C157 11.38 7.85 19.22; O158 10.16 8.32 18.62; H159 11.67 6.89 18.79; H160 11.20 7.72 20.29; H161 12.16 8.60 19.06; O162 8.01 8.89 17.35; H163 10.33 8.26 17.65; H164 8.22 9.70 17.83"}, "run_times": ["search for the lowest product with the learned potential PET-MAD and D3(BJ), 2 runs (164 to 167 atoms): 757 to 1,322 s each on 16 vCPUs (AMD EPYC, Intel Xeon).", "first guesses at the step's saddles with the learned potential PET-MAD and D3(BJ), 2 runs (164 to 167 atoms): 985 to 1,075 s each on 16 vCPUs (AMD EPYC).", "relaxations with a learned potential, and not DFT, 3 runs (158 to 164 atoms): 30 to 72 s each on one shared H100.", "checks of the proposed structures with the learned potential PET-MAD and D3(BJ), 3 runs (164 to 167 atoms): 102 to 1,109 s each on 8 vCPUs (AMD EPYC, Intel Xeon).", "r²SCAN+rVV10 relaxation in our DFT code, with the learned potential PET-MAD choosing the steps, 16 runs (126 to 164 atoms): 88 to 684 s each on 16 vCPUs (AMD EPYC, Intel Xeon).", "r²SCAN+rVV10 single point in our DFT code, with a search for lower electronic states, 19 runs (126 to 164 atoms): 220 to 1,076 s each on 16 vCPUs (AMD EPYC, Intel Xeon, Intel Xeon 6975P-C).", "r²SCAN+rVV10 relaxation of a molecule in our DFT code, with the learned potential PET-MAD choosing the steps (41 atoms): 80 s on 16 vCPUs (AMD EPYC).", "r²SCAN+rVV10 single point of a molecule in our DFT code, with a search for lower electronic states (41 atoms): 63 s on 16 vCPUs (AMD EPYC).", "search for the step's paths with the learned potential PET-MAD and D3(BJ) (164 atoms): 9,971 s on 16 vCPUs (AMD EPYC).", "searches for saddles and their ends with a learned potential, and not DFT, 3 runs (164 atoms): 42 to 671 s each on one shared H100.", "turning groups about their bonds, with no energies: 5 s on 4 vCPUs (AMD EPYC).", "r²SCAN+rVV10 relaxation of a molecule in our DFT code, with the learned potential PET-MAD choosing the steps, 3 runs (3 to 6 atoms): 12 to 20 s each on 8 vCPUs (AMD EPYC).", "r²SCAN+rVV10 single point of a molecule in our DFT code, with a search for lower electronic states, 3 runs (3 to 6 atoms): 15 to 21 s each on 8 vCPUs (AMD EPYC).", "r²SCAN+rVV10 search for saddles and their ends in our DFT code, with the learned potential PET-MAD choosing the steps (164 atoms): 3,738 s on 16 vCPUs (AMD EPYC).", "rev-vdW-DF2 single point of a molecule in our DFT code, with a search for lower electronic states, 2 runs (3 to 6 atoms): 11 to 21 s each on 8 vCPUs (AMD EPYC, Intel Xeon).", "RPBE single point of a molecule in our DFT code, with a search for lower electronic states, 2 runs (3 to 6 atoms): 6 to 11 s each on 8 vCPUs (AMD EPYC, Intel Xeon).", "HSE06-D3(BJ) single point of a molecule in our DFT code, with a search for lower electronic states, 2 runs (3 to 6 atoms): 12 to 31 s each on 8 vCPUs (AMD EPYC, Intel Xeon).", "ωB97M-V single point of a molecule in our DFT code, with a search for lower electronic states, 2 runs (3 to 6 atoms): 34 to 90 s each on 8 vCPUs (AMD EPYC, AMD EPYC 9755).", "rev-vdW-DF2 single point in our DFT code, with a search for lower electronic states (161 atoms): 128 s on 16 vCPUs (AMD EPYC).", "RPBE single point in our DFT code, with a search for lower electronic states (161 atoms): 141 s on 16 vCPUs (AMD EPYC).", "a run of our DFT code that needed more memory, 4 runs (158 to 161 atoms): 530 to 1,546 s each on 16 vCPUs (AMD EPYC, Intel Xeon, Intel Xeon 6975P-C).", "HSE06-D3(BJ) single point in our DFT code, with a search for lower electronic states (161 atoms): 40 s on one H100.", "ωB97M-V single point in our DFT code, with a search for lower electronic states (161 atoms): 128 s on one H100.", "rev-vdW-DF2 single points on 4 structures in our DFT code, with a search for lower electronic states (164 atoms): 582 s on 16 vCPUs (AMD EPYC).", "RPBE single points on 4 structures in our DFT code, with a search for lower electronic states (164 atoms): 606 s on 16 vCPUs (AMD EPYC).", "HSE06-D3(BJ) single points on 4 structures in our DFT code, with a search for lower electronic states (164 atoms): 167 s on one H100.", "ωB97M-V single points on 4 structures in our DFT code, with a search for lower electronic states (164 atoms): 480 s on one H100.", "r²SCAN+rVV10 force constants by finite differences in our DFT code, 5 runs (158 to 164 atoms): 897 to 2,281 s each on 16 vCPUs (AMD EPYC, Intel Xeon 6975P-C, Intel Xeon Platinum 8488C).", "r²SCAN+rVV10 force constants by finite differences in our DFT code, 2 runs (3 to 6 atoms): 35 to 125 s each on 8 vCPUs (AMD EPYC, AMD EPYC 9755)."]}